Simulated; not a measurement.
{"formula": "Sn5W8O22", "space_group": "P6_3/m", "property": "point defect", "of": {"defect": "F on O's site", "site": ["O", "2a", 0, 0, 0.25]}, "method": {"name": "r²SCAN supercell at one k-point, searched from several starting structures in PBEsol, corrected for its size, and set against HSE06's band edges", "program": "VASP 6.6.1, with our DFT code for the band edges and the permittivity, and pydefect 0.10.1 for the correction"}, "notes": ["Charges from +1 to −1 were calculated, in a supercell of 210 atoms whose images lie 13.4 Å apart. There, at one mean-value k-point, away from Γ, VASP relaxed eleven defect structures with PBEsol, and then, with r²SCAN, the best at each charge that the defect held. A relaxation stops, often at its first step in the second functional, once it is predicted to gain under 4 meV more in the first or 8 meV in the second, and that gain is counted. One that runs out of steps may have up to 50 meV left. The size correction (after Kumagai and Oba) uses a static permittivity of 16 to 25 by axis. Of three sites it is on the one that is lowest at a charge of +1, by 0.15 and 0.78 eV in PBEsol. Its other charges were started only there, and on another site its levels may differ. Of the five sites that O has, only three were calculated.", "Only the nearest neighbours are listed, so longer bonds may be left out.", "The remaining notes are on the crystal's structure and ground state.", "The gap in r²SCAN is typically 20 to 30% too narrow, by our tests."], "caution": "Some of these results are doubtful; see the notes after them.", "structure": {"cell": {"a": 7.735, "c": 18.634}, "sites": [["Sn", "4f", "1/3", "2/3", 0.0681], ["Sn", "6h", 0.1153, 0.3109, 0.25], ["W", "4f", "1/3", "2/3", 0.6702], ["W", "12i", 0.0561, 0.2225, 0.5599], ["O", "2a", 0, 0, 0.25], ["O", "6h", 0.4656, 0.1657, 0.25], ["O", "12i", 0.0563, 0.2334, 0.1224], ["O", "12i", 0.1219, 0.465, 0.6246], ["O", "12i", 0.1336, 0.72, 0.0029]], "relaxed_in": "r²SCAN", "starting_structure": "a calculated one from the Open Quantum Materials Database"}, "values": {"host_band_gap_eV": 2.36, "stable_charges": [1, 0], "further_charges_may_be_stable": true, "transition_levels": [{"charges": "+1/0", "above_valence_band_eV": null, "below_conduction_band_eV": null}], "formation_energy_with_fermi_level_at_valence_band_top_eV": {"+1": -1.37, "0": null}, "formation_energy_with_fermi_level_in_mid_gap_eV": -0.19, "growth_for_these_energies": {"favours_the_defect": "most", "chemical_potentials_from_elements_at_0_K_eV": {"F": -3.6, "O": -2.93}, "in_equilibrium_with": ["the phases into which the crystal would decompose, in its place", "elemental Sn", "solid W₁₇O₄₇ from the Materials Project", "solid W₁₈O₄₉ from the Materials Project", "solid SnF₂ from the Materials Project"]}}, "ground_state": {"method": "r²SCAN", "program": "our DFT code", "energy_above_hull_meV_per_atom": 6, "magnetic_order": "none"}, "notes_on_the_results": {"notes": ["Aligned by the mean electrostatic potential, HSE06's valence-band top lies 0.32 eV below r²SCAN's, and its conduction-band bottom 0.38 eV above r²SCAN's, whose gap is 1.66 eV with the supercell's settings. These values leave out spin–orbit coupling, which narrows the ground state's gap by 0.07 eV. Unless it is said below, a deep level stays put while those edges move, so its depth changes by that edge's shift.", "The level (+1/0) isn't settled: at a charge of 0, the search for a trapped electron found only one that has at most a quarter of its orbital on any one atom, and whose depth this method can't give. It isn't known whether the defect can turn negative.", "At a charge of +1, it has 3 Sn at 2.28 Å, where O had 3 Sn at 2.11 Å.", "These energies put the crystal 6 meV per atom above its competing phases of other formulas, which is within the functional's error, so it is taken as level with them, which narrows the chemical potentials' range or fixes them.", "At a charge of −1 the extra electrons spread widely from each of the search's usual starting structures that settled in PBEsol, whose conduction band lies too low. So three distorted starting structures were relaxed again at a k-point where that band lies 0.08 eV higher. None gave a settled structure with those electrons localised in the gap. A DX centre isn't ruled out.", "These further numbers aren't settled. A state at a charge of 0 isn't counted, since a carrier might trap itself more deeply. If it is counted, then by r²SCAN's own states, at +1, 0 and −1, (+1/0) lies 0.09 eV below the conduction-band bottom. A carrier in a wide orbital is counted from its band edge there, and moves with it from r²SCAN to HSE06. The energy of an electron in a wide orbital depends on the cell. At its one k-point, the perfect crystal's lowest empty level lies 0.04 eV above the conduction-band bottom. At a charge of 0 the search for a trapped electron found one that is bound by 0.40 eV, but only 12% of it lies on its leading atom. The distortion that traps the electron costs 0.34 eV, so that its light would peak at 1.62 eV.", "These numbers aren't settled, and are only for information. With the Fermi level at the valence-band top, the formation energy came out at 0.91 eV or less at a charge of 0. A bound isn't a run's energy, but that of the next charge with a weakly bound carrier added.", "With the Fermi level at the valence-band top, the formation energy is 3.27 eV at a charge of −1. By these runs that charge is never stable, and in a larger cell the defect may not keep it.", "F₂ and O₂ are taken as no richer than at 1000 K and 1 bar, and all else is at 0 K. With the Fermi level less than 1.37 eV above the valence-band top its energy is below zero, so it would form until it had pushed the Fermi level back."], "on_the_method": {"known_error": "Twenty donors' levels were 0.15 eV from measured ones on average, but the seven deeper than 0.1 eV were 0.4 off and the worst 1.4; formation energies were 0.5 eV off for Schottky and Frenkel pairs, nearly all in halides, and a like calculation of neutral oxygen vacancies was 0.8 eV off."}}, "run_times": {"this_property": ["Our DFT code, HSE06 single point with band energies (70 atoms, 9 k-points, bands at 1 k-point): 3.8 min on 32 vCPUs (AMD EPYC).", "Our DFT code, r²SCAN single point with band energies (70 atoms, 32 k-points, bands at 4 k-points): 19 s on 16 vCPUs (AMD EPYC).", "Our DFT code, r²SCAN DFPT Γ-point phonons, permittivity and Born charges with their ground state (70 atoms, 32 k-points, further k-points of its own for the field's response): 17 min on 16 vCPUs (AMD EPYC).", "pydefect, finite-size charge corrections, 27 runs: 3 to 14 s each on 4 vCPUs (AMD EPYC), summing to 2.6 min.", "Its runs, timed or not, include those on the perfect crystal, and any on an element, but not those behind its hull of competing phases."]}}